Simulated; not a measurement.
{"title": "Diffusion of H through HfB₂, as an interstitial", "series": ["H in conducting borides, oxides and phosphides, between the sites", "Light impurities in HfB₂, between the sites"], "method": "Plane-wave PAW DFT in VASP 6.6.1, in a neutral periodic cell of the ideal crystal, of fixed size, with no spin–orbit coupling. The supercells have no spin, though PBEsol tested the guest's main structures for a moment. The learned potentials PET-OMat-S 1.0 and PET-MAD-S 1.6 proposed structures and shaped the optimiser's steps, and give none of the values. r²SCAN relaxed them with quicker settings: a coarse 2×2×2 k-mesh, a smearing of 0.2 eV, a cutoff of 400 eV, and softer PAW datasets, some with fewer semicore shells. Those also gave the guest's force constants, by central differences with the host held still. Its final energies are single points at 500 eV, with the recommended or harder datasets, on a 5×5×4 mesh in the coarse mesh's density (Harris's energy), extrapolated from a smearing of 0.1 eV to none. For those each structure was given any symmetry that it had within 0.1 Å, and stretched to those datasets' lattice, which was relaxed at 800 eV. r²SCAN+rVV10, PBEsol and RPBE gave single points at those structures on the coarse mesh, stretched to each one's own lattice (for r²SCAN+rVV10 only to first order, by the pressure), and take r²SCAN's correction for the mesh and its force constants. Each relaxed its own gases and elements.", "search": "Between them the potentials found 18 forms and tried 124 paths. r²SCAN's runs on those that could matter numbered 14 for single points, 4 for relaxations and 3 for searches for saddles. Each new saddle that converged was followed down to its ends. Twenty random cases were searched again, harder and from another seed but with the same potentials. They gave no path that was over 0.02 eV (1%) lower. The guest may push out a host atom that stays near, but the crystal has no other defect. In a real film, grain boundaries are often much faster than the lattice.", "definitions": "A migration barrier is the highest saddle of the lowest path found on which the guest can travel without end in those directions, over its lowest form. Directions are on the conventional cell's three axes. The diffusivity is a lone interstitial's, from harmonic transition-state theory for each hop found, summed over the crystal's network of them. It counts only the guest's own vibrations, and leaves out the host's, tunnelling, recrossing, expansion, melting and changes of phase. The theory fails where a barrier is under a few kT, and an error of 0.1 eV is 0.75 decades at 400 °C. The activation energy and D₀ are those of the tangent to ln D against 1/kT. The permeability is the interstitials' steady flux times a film's thickness, with 1 bar of each named gas on one side and no guest on the other. It assumes a dilute solution, surfaces in equilibrium with the gases, and that no compound of the guest forms, so under a reactive gas it's only a coefficient, to be scaled down to the guest's real activity. A relaxation volume is the defect's swelling of the crystal at a fixed shape: the rise in the cell's pressure times its volume, over the bulk modulus for an even scaling of the perfect crystal. A free crystal's can differ much where the crystal is anisotropic or its atoms shift under pressure, and a small one even in sign. The strain energy is roughly what the even swelling would release, and hasn't been taken off.", "known_errors": "The main method was set against measurements of hydrogen in compounds: 1 of its activation energies was off by 22% (0.10 eV too high). That had too few cases for a verdict. Any other quantity here is unchecked. In tests, a still finer mesh moved barriers by up to 0.04 eV (3%) in eight cases, harder datasets at 600 eV by up to 0.01 eV (1%) in six, and a self-consistent density by as much in five. The fine mesh's own correction can be 0.2 eV (about 10%), so the path that the coarse one chose may not be quite the lowest. The cell's size wasn't tested. Relaxation volumes come from the coarse mesh, and were up to 12% off for five interstitials, and probably about 20% for copper's vacancy, though one doubtful test gave 50%. A hop that seemed to lie well under the highest had only one single point, which can miss its top.", "host": {"name": "HfB₂", "structure": "AlB₂ type", "space_group": "P6/mmm (191)", "r²SCAN lattice constants, Å": [3.136, 3.136, 3.481], "r²SCAN bulk modulus, under a uniform stretch with no relaxation, GPa": 262, "supercell": "192 sites, about 13 Å or more from their images", "formation energy, eV per atom": {"r²SCAN": -1.09, "r²SCAN+rVV10": -1.11, "PBEsol": -1.08, "RPBE": -0.98}, "r²SCAN mean Bader charges, e": {"Hf": 1.64, "B": -0.82}}, "traps": "In r²SCAN, the B vacancy binds this guest by 1.93 eV. In r²SCAN, the Hf vacancy binds this guest by 1.24 eV. Such traps lower the effective diffusivity, but not the steady permeation by interstitials.", "values": {"migration barrier within the (0 0 1) plane, eV": {"static": {"r²SCAN": 0.57, "r²SCAN+rVV10": 0.57, "PBEsol": 0.55, "RPBE": 0.53}, "with zero-point energies": {"r²SCAN": 0.53, "r²SCAN+rVV10": 0.54, "PBEsol": 0.51, "RPBE": 0.49}}, "migration barrier in all three dimensions, eV": {"static": {"r²SCAN": 1.33, "r²SCAN+rVV10": 1.35, "PBEsol": 1.31, "RPBE": 1.23}, "with zero-point energies": {"r²SCAN": 1.31, "r²SCAN+rVV10": 1.32, "PBEsol": 1.29, "RPBE": 1.21}}, "agreement": "r²SCAN, r²SCAN+rVV10, PBEsol and RPBE put the lowest static barrier from 0.53 to 0.57 eV, a spread of 7% of r²SCAN's value.", "diffusivity in the fastest direction": {"direction, in r²SCAN at 400 °C": "within the (0 0 1) plane", "log₁₀ D, with D in m²/s": {"100 °C": {"r²SCAN": -14.5, "r²SCAN+rVV10": -14.6, "PBEsol": -14.3, "RPBE": -14.0}, "400 °C": {"r²SCAN": -11.1, "r²SCAN+rVV10": -11.1, "PBEsol": -11.0, "RPBE": -10.8}, "800 °C": {"r²SCAN": -9.5, "r²SCAN+rVV10": -9.5, "PBEsol": -9.4, "RPBE": -9.3}}, "activation energy at 400 °C, eV": {"r²SCAN": 0.57, "r²SCAN+rVV10": 0.57, "PBEsol": 0.55, "RPBE": 0.53}, "log₁₀ D₀ at 400 °C, with D₀ in m²/s": {"r²SCAN": -6.8, "r²SCAN+rVV10": -6.8, "PBEsol": -6.8, "RPBE": -6.8}}, "diffusivity in the slowest direction": {"direction, in r²SCAN at 400 °C": "along [0 0 1]", "log₁₀ D, with D in m²/s": {"100 °C": {"r²SCAN": -23.8, "r²SCAN+rVV10": -24.1, "PBEsol": -23.6, "RPBE": -22.5}, "400 °C": {"r²SCAN": -15.7, "r²SCAN+rVV10": -15.9, "PBEsol": -15.6, "RPBE": -15.0}, "800 °C": {"r²SCAN": -12.0, "r²SCAN+rVV10": -12.1, "PBEsol": -11.9, "RPBE": -11.5}}, "activation energy at 400 °C, eV": {"r²SCAN": 1.34, "r²SCAN+rVV10": 1.36, "PBEsol": 1.33, "RPBE": 1.24}, "log₁₀ D₀ at 400 °C, with D₀ in m²/s": {"r²SCAN": -5.7, "r²SCAN+rVV10": -5.7, "PBEsol": -5.7, "RPBE": -5.7}}, "r²SCAN's diffusivity of deuterium over that of H": {"100 °C": 0.69, "400 °C": 0.72, "800 °C": 0.72}, "log₁₀ of the permeability in the fastest direction, in atoms m⁻¹ s⁻¹": {"under H₂": {"100 °C": {"r²SCAN": -13.2, "r²SCAN+rVV10": -12.8, "PBEsol": -9.8, "RPBE": -13.8}, "400 °C": {"r²SCAN": 1.0, "r²SCAN+rVV10": 1.2, "PBEsol": 2.9, "RPBE": 0.6}, "800 °C": {"r²SCAN": 7.5, "r²SCAN+rVV10": 7.7, "PBEsol": 8.7, "RPBE": 7.3}}}}, "the lowest form, in r²SCAN": {"form": "The guest lies 1.36 Å from the nearest site, which is one of B.", "guest's nearest atoms' distances, Å": {"B": [1.4]}, "guest's Bader charge, e": -0.56, "guest's Bader volume, Å³": 3.4, "quanta of the guest's vibrations, meV": [133, 198, 198], "relaxation volume, Å³": 2.3, "strain energy of the fixed cell, eV": 0.0, "atoms around the guest (x y z from it, Å)": "B 0.00 0.00 1.40; Hf -1.60 -0.92 -0.39; Hf 0.00 1.85 -0.39; Hf 1.60 -0.92 -0.39; B 0.00 0.00 -2.17; B -1.59 0.92 1.38; B 0.00 -1.83 1.38; B 1.59 0.92 1.38; B -1.56 0.90 -2.12; B 0.00 -1.81 -2.12; B 1.56 0.90 -2.12; B -1.57 2.72 1.36; B -3.14 0.00 1.36; B 1.57 -2.72 1.36; B 3.14 0.00 1.36; B -1.57 -2.72 1.36; B 1.57 2.72 1.36"}, "the highest saddle for travel within the (0 0 1) plane, in r²SCAN": {"on a hop in which": "the guest moves 1.01 Å", "form": "The guest lies 1.22 Å from the nearest site, which is one of B.", "guest's nearest atoms' distances, Å": {"B": [1.33, 1.52]}, "guest's Bader charge, e": -0.69, "guest's Bader volume, Å³": 3.6, "quanta of the guest's vibrations across the path, meV": [202, 256], "relaxation volume, Å³": 2.7, "strain energy of the fixed cell, eV": 0.0, "atoms around the guest (x y z from it, Å)": "B 0.70 -0.40 -1.05; B -0.97 0.56 -1.03; Hf -0.96 -1.33 0.80; Hf 0.67 1.49 0.80; B 2.22 0.54 -0.97; B 0.65 -2.20 -0.97; B 0.65 -0.37 2.53; Hf 2.22 -1.28 0.78; B -2.49 -0.38 -0.96; B -0.92 2.35 -0.96; B -0.92 0.53 2.52; Hf -2.49 1.44 0.78; Hf -0.92 -1.28 -2.70; Hf 0.65 1.44 -2.70; B -0.92 -3.09 -0.97; B 2.22 2.35 -0.97; B 2.21 0.53 2.52; B 0.65 -2.18 2.52; B -2.49 -2.19 -0.97; B 0.65 3.25 -0.97"}, "the highest saddle for travel in all three dimensions, in r²SCAN": {"on a hop in which": "the guest moves 1.13 Å", "form": "The guest lies 1.08 Å from the nearest site, which is one of B.", "guest's nearest atoms' distances, Å": {"B": [1.27, 1.27]}, "guest's Bader charge, e": -0.82, "guest's Bader volume, Å³": 3.8, "quanta of the guest's vibrations across the path, meV": [217, 270], "relaxation volume, Å³": 3.6, "strain energy of the fixed cell, eV": 0.01, "atoms around the guest (x y z from it, Å)": "B 1.23 0.06 0.28; B -0.67 -1.04 0.28; Hf -0.53 0.92 -1.56; B -2.13 -0.02 0.24; B 1.09 1.83 0.24; Hf -0.52 0.90 1.98; Hf 1.05 -1.82 -1.51; B -0.51 2.70 0.23; B -2.08 1.79 0.23; B 2.65 -0.93 0.23; B -0.52 -2.76 0.23; Hf 1.05 -1.82 1.98; Hf -2.10 -1.82 -1.52; Hf 2.63 0.90 -1.52; B 1.05 -0.01 -3.25; B -0.52 -0.91 -3.25; Hf -2.10 -1.83 1.99; Hf 2.63 0.91 1.99"}, "path": {"about": "These hops can be repeated without end, with any steps between forms that differ by under 0.35 Å, which are taken to have no barrier and aren't listed. Energies here are r²SCAN's with the quicker settings, which can be 0.1 eV or more off, over form A, which is the lowest. A form with no energy wasn't fully relaxed in DFT, and its shape may be a learned potential's.", "forms": {"A": {"energy, eV": 0.0, "form": "The guest lies 1.36 Å from the nearest site, which is one of B.", "guest's nearest atoms' distances, Å": {"B": [1.4]}}, "B": {"energy, eV": 0.56, "form": "The guest lies 1.28 Å from the nearest site, which is one of B.", "guest's nearest atoms' distances, Å": {"B": [1.38, 1.38]}}}, "hops": [{"from": "A", "to": "B", "in which": "the guest moves 1.01 Å", "top, eV": 0.57}, {"from": "B", "to": "A", "in which": "the guest moves 1.01 Å", "top, eV": 0.57}]}, "run_times": ["a perfect crystal, relaxed in r²SCAN in VASP, 4 runs (2 to 12 atoms): 81 to 417 s each on 32 vCPUs (AMD EPYC, Intel Xeon).", "a perfect crystal, relaxed in PBEsol in VASP, 3 runs (2 to 12 atoms): 150 to 209 s each on 32 vCPUs (AMD EPYC, Intel Xeon).", "a perfect crystal, relaxed in RPBE in VASP, 3 runs (2 to 12 atoms): 75 to 324 s each on 32 vCPUs (AMD EPYC, Intel Xeon).", "a perfect crystal, relaxed in r²SCAN+rVV10 in VASP, 3 runs (2 to 12 atoms): 158 to 400 s each on 32 vCPUs (AMD EPYC, Intel Xeon).", "a reference gas, relaxed in r²SCAN in VASP, with its vibrations (2 atoms): 197 s on 16 vCPUs (AMD EPYC).", "a reference gas, relaxed in PBEsol in VASP, with its vibrations (2 atoms): 195 s on 16 vCPUs (AMD EPYC).", "a reference gas, relaxed in RPBE in VASP, with its vibrations (2 atoms): 90 s on 16 vCPUs (AMD EPYC).", "a reference gas, relaxed in r²SCAN+rVV10 in VASP, with its vibrations (2 atoms): 550 s on 16 vCPUs (AMD EPYC).", "single points in r²SCAN and r²SCAN+rVV10 in VASP, with Bader charges by critic2, and r²SCAN's levels on the fine mesh, 5 runs (192 to 193 atoms): 2,950 to 10,619 s each on 32 vCPUs (AMD EPYC, Intel Xeon).", "a PBEsol single point in VASP, on the coarse mesh, 5 runs (192 to 193 atoms): 1,076 to 2,238 s each on 16 vCPUs (AMD EPYC).", "a RPBE single point in VASP, on the coarse mesh, 5 runs (192 to 193 atoms): 1,541 to 2,207 s each on 16 vCPUs (AMD EPYC, Intel Xeon).", "a search for forms and paths with the learned potential PET-OMat-S 1.0, which only proposes structures (193 atoms): 3,663 s on 8 vCPUs (AMD EPYC).", "a search for forms and paths with the learned potential PET-MAD-S 1.6, which only proposes structures (193 atoms): 2,734 s on 8 vCPUs (Intel Xeon).", "the choice of the next runs, with any further paths from the learned potential PET-OMat-S 1.0, 5 runs: 2 to 4 s each on 4 vCPUs (AMD EPYC).", "a r²SCAN single point in VASP, to screen a proposed structure, 14 runs (193 atoms): 861 to 2,447 s each on 16 vCPUs (AMD EPYC, Intel Xeon).", "a r²SCAN relaxation in VASP, with the guest's force constants, 4 runs (193 atoms): 2,559 to 7,283 s each on 32 vCPUs (AMD EPYC, Intel Xeon).", "a r²SCAN search for a saddle in VASP, with the guest's force constants and a descent to its ends, 3 runs (193 atoms): 3,133 to 6,033 s each on 32 vCPUs (AMD EPYC, Intel Xeon).", "PBEsol single points in VASP, with and without spin, 2 runs (193 atoms): 2,768 to 4,499 s each on 16 vCPUs (AMD EPYC)."]}